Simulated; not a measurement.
{"what": "the O 1s XPS line, atom by atom", "series": ["the O 1s line in this stack, by the atom's bonds and depth, with typical atoms of the commonest and the most unlike bondings", "the core lines of amorphous HfO₂ between electrodes, by the electrode", "the O 1s line of O in each bonding at an interface, from that of the amorphous HfO₂ there, by the stack"], "stack": "amorphous HfO₂ between TiN(111) electrodes with 5.2 more O per nm²", "model": "The clean cell has 276 atoms and an area of 116 Å², with sides of 10.8 and 10.8 Å. It repeats the electrode and the oxide with no vacuum, so it's a shorted capacitor with two interfaces, whose outer planes of metal are 18.9 Å apart. The electrode is 7 atomic planes of rock-salt TiN(111), ending in Ti. It has r²SCAN's lattice. The oxide has 6 O atoms beyond its formula for each interface. So thin a glass lies partly in layers along the electrodes. The Ti-ended electrode has taken more than the further oxygen, and has left three or four neutral O vacancies through the film, so this oxide is reduced, and most of its inner sites lie near one. The learned potential PET-MAD melted the oxide and cooled it over 19 ps to its bulk's density, with springs that kept the electrode whole and the layers from mixing. r²SCAN took one such stack, tried 56 local disturbances on it (none of the last round lowered it by over 0.06 eV), and relaxed its atoms and period. It is one model, and a real interface has many structures. A barrier comes from a straight line through the oxide's inner potentials, extended towards the metal, though in a glass they can bend. ", "method": "XPS binding energies by ΔSCF in VASP 6.6.1, with plane waves to 420 eV and PAW potentials, in the meta-GGA r²SCAN, the meta-GGA LAK and the GGA PBEsol, each self-consistent. A binding energy is the total energy with one core electron taken from one atom, less the ground state's, with the atoms held. The valence electrons relax about the hole. The hole is spherical and has no spin, and the other core electrons are frozen, so there are no multiplets, spin–orbit splittings, satellites or widths. The structures were relaxed beforehand in our DFT code's r²SCAN. The runs have the one k-point (¼, ¼, 0), 0.2 eV of Gaussian smearing and no spin. The electron goes to the Fermi level, so the cell stays neutral. The hole's periodic images are removed by this study's own model of a Gaussian charge between grounded plates, with the oxide's calculated optical permittivity. The metal's electrons screen the hole, partly on its own atom, whose gain is counted in the bands within about 1 eV of the Fermi level. Holes are made only in the metal and within about 5.5 Å of it, since in so small a cell a further one and its images can pull the oxide's conduction band down to the Fermi level. The PAW files are Hf_sv_GW, N, O and Ti_sv. Where mixing didn't settle, a run went on by direct minimisation, and any error from FEXCP is that first try's.", "known_errors": "Against measurements, this study's HSE06 values (r²SCAN's at metals) were off on average by 0.32 eV (28.4%) in 55 shifts of atoms at interfaces or defects (with the right sign in 50 of the 51 of 0.3 eV or more), 0.33 eV (12.1%) in 16 shifts between layers (with the right sign in 16 of the 16 of 0.3 eV or more) and 0.42 eV (42% of a typical shift of 1 eV) in 38 lines counted from another element's or from a metal's Fermi level. Our marks are 25% with nine right signs in ten for each of the first two groups, and 0.5 eV for the third. By those, the first misses. Without GeO₂'s values, whose miss led us to change Ge's PAW file, the first group was 0.29 eV (26.6%) off, and the first misses. 49 more measured values have no calculated one. A measured peak's assignment to a bonding is itself often inferred, and some were measured on another shell, as Ga's and Ge's 3d. Of the shifts in the first two groups, O's 12 were 0.50 eV (32.1%) off. As a test of the frozen core, HSE06's shifts between gas molecules were set against all-electron ΔSCF in PySCF: O 1s was, on average over 15 shifts, 0.02 eV (1%) off. The oxide's binding energies include this model's interface dipole, and are probably too high: against 18 measurements, such stacks' barriers for electrons in our DFT code's HSE06 were 0.8 eV off on average (25%) with oxidised interfaces and 1.3 eV (42%) with stoichiometric ones, mostly too low. In r²SCAN, in two stacks on Ru, a 4 × 4 mesh of k-points lowered the metal's line by 0.12 to 0.13 eV, which can be most of a metal atom's shift, and six of the oxide's by up to 0.06 eV (6% of a shift of 1 eV). In four stacks, twice the area moved eight of the oxide's lines by −0.07 to +0.12 eV. It raised most those whose hole draws part of an electron into the oxide, as happens where the barrier is low. ", "notes": ["No value is given where the hole and its periodic images pull an empty level of the oxide down to the Fermi level, and so draw electrons from the metal, which sudden photoemission need not do. That is so in r²SCAN, LAK and PBEsol for O186, and in PBEsol for O162 and O166."], "conventions": "A shift is positive where the binding energy is higher, and counts from a layer's mean line in the clean stack: O 1s from that of the amorphous HfO₂. A mean line is that of the layer's regular inner atoms, with their mean initial state and the mean screening of up to three of them. In the oxide they are those 3 to 5.5 Å from the metal, which screens them more than it would a thick film, and so unevenly that this zero is uncertain by a few tenths of an eV. A shift's initial-state part is that of the core's Kohn–Sham level in the ground state, and its final-state part is the rest, which comes from how the hole is screened. Each binding energy is calculated as a difference from the same line in a gas, and put on an absolute scale by the measured O 1s at 539.9 eV in H₂O (as given in Huang, J. Chem. Theory Comput., 20, 7990, 2024). A shift uses no measured value. Bader charges are our DFT code's, in r²SCAN, without the hole. Atoms keep their numbers in the clean stack. A depth counts from the plane that divides two layers, which an interface's own atoms can lie on either side of.", "mean_lines": [{"line": "O 1s", "layer": "amorphous HfO₂", "inner_atoms": 32, "of_which_a_hole_counts_in_the_mean": 2, "shift_eV": "the zero", "O 1s binding energy from the Fermi level, eV": {"r²SCAN": 531.85, "LAK": 531.87}, "standard_deviation_of_their_initial_state_shifts_in_PBEsol_eV": 0.26, "part of the line that is screening by the other layers, in the continuum model, eV": -0.36}], "atoms_with_a_hole": [{"atom": "O172", "place": "1.3 Å outside the electrode's outer plane at interface 1", "bonds_angstrom": {"Hf246": 2.094, "Ti95": 2.116, "Ti94": 2.14, "Ti98": 2.185}, "bader_charge": -1.39, "O 1s shift, eV": {"r²SCAN": -0.51, "LAK": -0.52}, "O 1s binding energy from the Fermi level, eV": {"r²SCAN": 531.34, "LAK": 531.35, "PBEsol": 531.37}}, {"atom": "O269", "place": "1.4 Å outside the electrode's outer plane at interface 1", "bonds_angstrom": {"Hf132": 2.194, "Ti92": 2.209, "Ti95": 2.223, "Hf246": 2.294, "Ti91": 2.381}, "bader_charge": -1.42, "O 1s shift, eV": {"r²SCAN": -0.18, "LAK": -0.18}, "O 1s binding energy from the Fermi level, eV": {"r²SCAN": 531.67, "LAK": 531.69, "PBEsol": 531.68}}, {"atom": "O162", "place": "3.6 Å into the amorphous HfO₂ from the electrode's outer plane at interface 1", "bonds_angstrom": {"Hf108": 2.032, "Hf230": 2.076, "Hf262": 2.111}, "bond_angles_degrees": [103, 117, 140], "bader_charge": -1.35, "O 1s shift, eV": {"r²SCAN": -0.11, "LAK": -0.14}, "O 1s binding energy from the Fermi level, eV": {"r²SCAN": 531.74, "LAK": 531.74}, "its_gain_of_electrons_with_the_hole_in_r²SCAN": 0.0}, {"atom": "O166", "place": "3.8 Å into the amorphous HfO₂ from the electrode's outer plane at interface 1", "bonds_angstrom": {"Hf212": 2.021, "Hf137": 2.158, "Hf181": 2.172}, "bond_angles_degrees": [113, 114, 116], "bader_charge": -1.35, "O 1s shift, eV": {"r²SCAN": -0.25, "LAK": -0.25}, "O 1s binding energy from the Fermi level, eV": {"r²SCAN": 531.6, "LAK": 531.62}, "its_gain_of_electrons_with_the_hole_in_r²SCAN": 0.0}, {"atom": "O186", "place": "4.2 Å into the amorphous HfO₂ from the electrode's outer plane at interface 1", "bonds_angstrom": {"Hf171": 2.125, "Hf106": 2.152, "Hf137": 2.238, "Hf212": 2.252}, "bader_charge": -1.4}, {"atom": "O130", "place": "1.4 Å outside the electrode's outer plane at interface 2", "bonds_angstrom": {"Hf259": 2.059, "Ti8": 2.216, "Ti11": 2.239, "Hf250": 2.331, "Ti12": 2.357}, "bader_charge": -1.43, "O 1s shift, eV": {"r²SCAN": 0.14, "LAK": 0.14}, "O 1s binding energy from the Fermi level, eV": {"r²SCAN": 531.99, "LAK": 532.01, "PBEsol": 531.97}}], "agreement_of_the_functionals_on_those_shifts": {"margin": 0.1, "LAK against r²SCAN": {"on_each_atom's_sign": {"agree": 5, "disagree": 0}, "on_each_pair's_order": {"agree": 8, "disagree": 0, "too_close_to_tell": 2}, "mean_difference": -0.008, "mean_absolute_difference_as_percent_of_the_mean_size": 3.4, "mean_absolute_difference_in_changes_between_atoms_as_percent_of_their_mean_size": 4.9}}, "PBEsol's initial-state shifts of all the O atoms, with no hole": [{"layer": "amorphous HfO₂", "bonded_to": "two Hf", "atoms": 1, "mean_eV": -0.65}, {"layer": "amorphous HfO₂", "bonded_to": "three Hf", "atoms": 50, "mean_eV": -0.22, "range_eV": [-0.85, 0.13]}, {"layer": "amorphous HfO₂", "bonded_to": "four Hf", "atoms": 37, "mean_eV": 0.12, "range_eV": [-0.6, 0.56]}, {"layer": "amorphous HfO₂", "bonded_to": "three Hf and three Ti", "atoms": 1, "mean_eV": 0.62}, {"layer": "amorphous HfO₂", "bonded_to": "three Ti and two Hf", "atoms": 12, "mean_eV": 0.43, "range_eV": [0.01, 0.73]}, {"layer": "amorphous HfO₂", "bonded_to": "three Ti and one Hf", "atoms": 17, "mean_eV": -0.01, "range_eV": [-0.28, 0.47]}], "median minutes for one hole on 32 CPUs, with each functional starting from the last one's orbitals": {"PBEsol": 11.7, "r²SCAN": 9.0, "LAK": 8.2}, "run_times": ["single points of the ground state in VASP, in PBEsol, then r²SCAN, then LAK (276 atoms): 2,562 s on 32 vCPUs (AMD EPYC).", "single points with a core hole in VASP, in PBEsol, then r²SCAN, then LAK, 6 runs (276 atoms): 1,177 to 2,367 s each on 32 vCPUs (AMD EPYC, Intel Xeon)."]}